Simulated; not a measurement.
{"formula": "Sr2Pd7Al12", "space_group": "P-6", "property": "electric field gradients and quadrupole couplings", "method": {"name": "r²SCAN", "program": "our DFT code", "known_error": "In our tests on 74 crystals, 83 quadrupole couplings of various elements lay typically 10% from the measured ones, and within 25% four times in five, though small ones can be far off."}, "notes": ["The gradients are for atoms at rest. Vzz is the tensor's principal value of largest size. A coupling is the size of eQVzz/h, for the isotope's tabulated quadrupole moment Q (Stone, IAEA, INDC(NDS)-0833, 2021). A site's number counts its element's sites in the structure's order."], "caution": "Some of these results are doubtful; see the notes after them.", "structure": {"cell": {"a": 9.977, "c": 4.214}, "sites": [["Sr", "1a", 0, 0, 0], ["Sr", "1d", "1/3", "2/3", 0.5], ["Pd", "1e", "2/3", "1/3", 0], ["Pd", "3j", 0.0129, 0.4569, 0], ["Pd", "3k", 0.2533, 0.249, 0.5], ["Al", "3j", 0.1543, 0.7685, 0], ["Al", "3j", 0.3788, 0.2098, 0], ["Al", "3k", 0.0124, 0.2803, 0.5], ["Al", "3k", 0.5497, 0.4143, 0.5]], "relaxed_in": "r²SCAN", "starting_structure": "a calculated one from the Alexandria database"}, "values": {"sites": {"Sr1": {"Vzz_1e21_V_per_m2": 0.04, "asymmetry": 0.0, "isotope": "87Sr", "quadrupole_coupling_size_MHz": 0.305, "highest_NQR_line_MHz": 0.051}, "Sr2": {"Vzz_1e21_V_per_m2": -3.38, "asymmetry": 0.0, "isotope": "87Sr", "quadrupole_coupling_size_MHz": 25.0, "highest_NQR_line_MHz": 4.16}, "Pd1": {"Vzz_1e21_V_per_m2": null}, "Pd2": {"Vzz_1e21_V_per_m2": -3.21, "asymmetry": 0.34, "isotope": "105Pd", "quadrupole_coupling_size_MHz": 51.3, "highest_NQR_line_MHz": 15.1}, "Pd3": {"Vzz_1e21_V_per_m2": 7.66, "asymmetry": 0.77, "isotope": "105Pd", "quadrupole_coupling_size_MHz": 122, "highest_NQR_line_MHz": 33.6}, "Al1": {"Vzz_1e21_V_per_m2": 1.05, "asymmetry": 0.01, "Vzz_axis": "at right angles to c", "isotope": "27Al", "quadrupole_coupling_size_MHz": 3.72, "highest_NQR_line_MHz": 1.12}, "Al2": {"Vzz_1e21_V_per_m2": 1.54, "asymmetry": 0.52, "Vzz_axis": "at right angles to c", "isotope": "27Al", "quadrupole_coupling_size_MHz": 5.46, "highest_NQR_line_MHz": 1.56}, "Al3": {"Vzz_1e21_V_per_m2": -1.58, "asymmetry": 0.39, "Vzz_axis": "at right angles to c (towards a neighbouring Al)", "isotope": "27Al", "quadrupole_coupling_size_MHz": 5.61, "highest_NQR_line_MHz": 1.64}, "Al4": {"Vzz_1e21_V_per_m2": -1.37, "asymmetry": 0.61, "Vzz_axis": "along c", "isotope": "27Al", "quadrupole_coupling_size_MHz": 4.86, "highest_NQR_line_MHz": 1.37}}}, "ground_state": {"method": "r²SCAN", "program": "our DFT code", "energy_above_hull_meV_per_atom": 9, "magnetic_order": "none"}, "notes_on_the_results": {"notes": ["In 10²¹ V/m², Vzz comes out as +0.3 (asymmetry 0.00) at Pd1. That isn't given as a value, since it changes much with the k-points.", "By Löwdin's projections, Al2's p orbital along the axis of Vzz holds 0.71 electrons, and the two across it 0.77 each on average; Al3's p orbital along the axis of Vzz holds 0.82 electrons, and the two across it 0.72 each on average; Al4's p orbital along the axis of Vzz holds 0.77 electrons, and the two across it 0.68 each on average. These counts move charge from anions to cations, so they compare only between sites with like neighbours, and to about 0.03 electron. In our tests an imbalance of under 0.2 electron followed the gradient poorly.", "The gradient at Pd2 and Pd3 is what is left of large parts that cancel. In our repeats of gradients over 0.3 × 10²¹ V/m² that passed our other checks, our DFT code's and VASP's sizes differed by over a quarter at 3 of 36 sites of Pd and 12 of 55 of Pt.", "At Sr1, Sr2, Pd2 and Pd3, a coarser mesh of k-points may change the gradient by up to a quarter, or by 0.04 × 10²¹ V/m² where it is small."]}, "run_times": {"this_property": ["Our DFT code, r²SCAN single point with electric field gradients, 2 runs (21 atoms): 15 s (300 k-points) and 28 s (735 k-points) on 16 vCPUs (AMD EPYC).", "Our DFT code, r²SCAN single point (21 atoms, 300 k-points): 36 s on 16 vCPUs (AMD EPYC).", "Together these used 21 vCPU-minutes."]}}